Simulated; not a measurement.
{"formula": "CsGeBr3", "space_group": "R3m", "property": "a U for most anions' p and metals' d shells, and the gap", "method": {"name": "ACBN0, starting from the crystal as relaxed in r²SCAN+rVV10", "program": "Octopus 16.4; Quantum ESPRESSO 7.5", "run_in": "PBEsol+U by ACBN0", "as_run": ["Octopus calculated a U, less its J, for each shell below, from its own orbitals and occupations by ACBN0, self-consistently in PBEsol, without spin or spin–orbit coupling and with no atom moved."], "by_quantity": ["band gap: PBEsol with ACBN0's U's"], "in_general": "ACBN0 gives most anions' p shells and most metals' filled or filling d shells a U, from their Hartree–Fock energy, self-consistently in PBEsol without spin–orbit coupling. Its orbitals aren't orthogonalised, which can change gaps by 1 eV. A magnet starts from its ground state's order, and its orbitals' states aren't searched. On 67 crystals, four magnetic, our tests missed measured gaps by 0.5 eV on average, and by up to 2.4. Octopus calculates the U's and the bands, and Quantum ESPRESSO checks the gap with the same U's. Our own scripts read the gaps from them."}, "notes": ["Octopus calculated a U, less its J, for each shell below, from its own orbitals and occupations by ACBN0, self-consistently in PBEsol, without spin or spin–orbit coupling and with no atom moved.", "Hubbard U: Ge 3d 20.75 and Br 4p 4.78 eV. No other shell gets one. A state counts towards a U by its share on that shell, so the U is smaller, often by half, where the shell's band mixes with another.", "The band edges were sought on the k-mesh, and at the ground state's own edges and nearest valleys."], "structure": {"cell": {"a": 7.827, "c": 9.849}, "sites": [["Cs", "3a", 0, 0, 0], ["Ge", "3a", 0, 0, 0.4767], ["Br", "9b", 0.1606, 0.8394, 0.3423]], "relaxed_in": "r²SCAN+rVV10", "starting_structure": "a calculated one from the Materials Project"}, "values": {"band_gap_by_ACBN0_in_eV": 1.42, "mean_U_of_the_most_electronegative_anion's_p_shell_by_ACBN0_in_eV": 4.8}, "notes_on_the_results": {"notes": ["Band gap: those U's give 1.42 eV (Quantum ESPRESSO, which checks it, gives 1.42 eV). It is direct. In plain PBEsol, on the same structure, the gap is 0.90 eV."]}, "run_times": {"this_calculation": ["Octopus, PBEsol ACBN0 self-consistent DFT+U ground state with a second run without U (5 atoms, 4×4×4 k-mesh, 34×34×34 real-space grid): 4.7 min on 16 vCPUs (AMD EPYC)."]}}